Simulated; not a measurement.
{"formula": "NaScVCl6", "space_group": "P-31c", "property": "refractive index and optical absorption", "method": {"name": "r²SCAN+U by independent particles, moved to HSE06's gap, without excitons, local fields, phonons or spin–orbit coupling", "program": "dft", "known_error": "We have no test on magnets, and in our tests on 54 other crystals with direct gaps over 1.2 eV, it missed the refractive index measured below the gap by 3% on average."}, "notes": ["In a magnet one shift for all transitions is crude, and those within an ion's own shell, which colour many such crystals, are missing.", "The onsets share the error of HSE06's gap. In our tests on 44 magnetic insulators of 3d metals, HSE06 missed the measured gap, mostly an edge of absorption, by 0.7 eV on average, and was usually too wide.", "Coordinates of k are in the reciprocal axes of the conventional cell.", "The remaining notes are on the crystal's structure and ground state.", "In our tests on five chlorides and bromides, the gap in r²SCAN with a U was up to 1.5 eV too narrow.", "r²SCAN+U can choose the wrong magnetic order, or give one to a crystal that really has none."], "caution": "The crystal's structure or ground state is in some doubt; see the notes after the results.", "values": {"refractive_index_at_long_wavelengths": 1.77, "electronic_permittivity": 3.15, "refractive_index_at_589_nm": 1.81, "refractive_index_at_589_nm_by_polarisation": {"across c": 1.83, "along c": 1.78}, "birefringence_at_long_wavelengths": 0.042, "birefringence_at_589_nm": 0.054, "abbe_number": 25, "onset_of_direct_absorption_at_1_per_μm_eV": 3.4, "onset_above_band_gap_eV": 0.11, "onset_of_direct_absorption_at_10_per_μm_eV": 3.46, "direct_absorption_at_589_nm_per_μm": 0, "efficiency_of_an_ideal_solar_cell_0.5_μm_thick_by_direct_absorption_percent": 1.1}, "structure": {"cell": {"a": 6.389, "c": 12.326}, "sites": [["Na", "2b", 0, 0, 0], ["Sc", "2c", "1/3", "2/3", 0.25], ["V", "2d", "2/3", "1/3", 0.25], ["Cl", "12i", -0.0006, 0.3564, 0.6352]], "relaxed_in": "r²SCAN+U (U = 1 eV on V)", "starting_structure": "a calculated one from the Alexandria database"}, "ground_state": {"method": "r²SCAN+U", "program": "dft", "energy_above_hull_meV_per_atom": 0, "magnetic_order": "ferromagnetic", "kind_of_order_is_decided_in_this_method": false}, "notes_on_the_results": {"notes": ["Every transition is moved up by 1.10 eV, which makes the least direct gap 3.40 eV, as in HSE06. The band gap in HSE06 is 3.28 eV, and without a phonon or the flip of a spin nothing is absorbed between the two.", "The transition across r²SCAN+U's least direct gap, at a point near k = (0.54, −0.09, 0.49), is weak: its Kane energy 2|p|²/m is 0.01 eV, as a mean over polarisations. Several states lie at each end, and the Kane energy is summed over those at one end. The first transition at that point whose mean Kane energy is 1 eV or more lies 2.39 eV higher. But absorption is strong just above that gap, so the transition across the least direct gap doesn't describe the edge.", "The polarisations' onsets lie close together: their spread, from where one reaches 1 per μm to where all do, is 0.01 eV.", "Up to 10 eV, the mean ε₂, smoothed by 0.1 eV, has 5 peaks, of which the lowest in energy and the most prominent are 1.0 at 3.5 eV, 2.5 at 5.9 eV, 4.0 at 8.1 eV and 3.3 at 8.8 eV.", "The remaining notes are on the crystal's structure and ground state.", "The magnetic order is undecided, since the lowest states are too close to rank with confidence."]}, "run_times": {"this_property": ["HSE06 single point with band energies (18 atoms, 32 k-points, bands at 3 k-points, spin-polarised): 84 s on 16 vCPUs (Intel Xeon).", "r²SCAN+U single point with independent-particle optics (18 atoms, 108 k-points, 178 bands, k·p interpolation between the k-points, spin-polarised): 79 s on 16 vCPUs (Intel Xeon).", "r²SCAN+U single point with independent-particle optics (18 atoms, 108 k-points, 1 k-point for the optics, 51 empty bands, spin-polarised): 22 s on 16 vCPUs (AMD EPYC).", "Together these used 49 vCPU-minutes."]}}